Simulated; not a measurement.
{"step": "NH3* → NH2* + H*", "covered_by": "O*, 12 in the cell, or 11.8 a nm²", "face": "Ru(0001)", "about": "Part of a network of reactions for the thermal atomic layer deposition of Ru on itself. The slab was cut from the crystal at rev-vdW-DF2's lattice (a = 2.711, c = 4.276 Å), and is 6.4 Å thick, with its lowest 50% of atoms held. In rev-vdW-DF2's tests of this slab with Cl, CO and an adatom, a finer k-mesh than the energies' moved an energy of adsorption by up to 0.01 eV (0.5%), a wider cell (where the site was the same) by 0.01 eV (0.6%), and more held layers by 0.07 eV (3.3%), where the percentages are of those energies' mean size.", "method": "Plane-wave PAW DFT in our DFT code. rev-vdW-DF2 made the structures and vibrations, from starts that learned potentials proposed, and r²SCAN+rVV10, optB88-vdW and RPBE are single points on those structures. optB88-vdW is close kin to rev-vdW-DF2, so their agreement shows little. RPBE has no dispersion, so it binds large fragments too weakly, to the slab and to each other. A star marks what is adsorbed. Energies are electronic, with no zero-point energy unless they say so. PET-MAD ran with D3 dispersion. The slab is Ru64, with its lowest 32 atoms held, in a cell of 1.02 nm² by 22.5 Å, with a dipole correction. Its k-mesh is 2×2 shifted for structures and 3×3 shifted for energies, which are extrapolated from a Gaussian smearing of 0.2 eV. Each energy had a search for lower electronic states. rev-vdW-DF2's also tested for a magnet, and the other methods have spin only where it found one. In a bond or a structure the slab's atoms are marked (s) and the layer's (l), and z is from the slab's highest atom under the layer alone. Atoms count as bonded within 1.22 times the sum of their covalent radii plus 0.1 Å, and hollows of different stacking aren't told apart. Wavenumbers are with the slab held still, so by the reduced mass the stretch of a bond to one of its atoms is too low, by up to about half where that atom is much the lighter. The layer is held still too, so the stretch of a heavy atom's bond to one of its light atoms can be several times too low. The layer's copies are spectators, and whatever the equation names is added to them. Every structure has that same count, which stay whole on the slab but are arranged anew, and its energy is taken against the layer alone, as its own search arranged it, which needn't be the lowest way. What is added can squeeze the spectators into the rest of a small cell, which can cost more than on a wide face at this coverage. Only a metal atom that is added, bare or in a complex, may bond to spectators, and not if one of its ligands is their like. Any other bond to one counts as another species, and so as another step. Whether such a layer would form, or last at a process's temperature, isn't tested here. Each reactant and product is at its lowest found, in a cell of its own with the whole layer.", "the_layer_alone_in_rev-vdW-DF2": {"copies_by_their_bonds": {"O to 3 Ru": 12}}, "search": "The learned potential PET-MAD began 18 scans and 40 guesses with the bonds half made, tried tops in 64 further arrangements of the spectators, and refined the lowest. DFT tried 3 of its lowest paths, and a lower one may exist. Moves between sites, of the spectators too, are taken to be faster than the step.", "known_errors": ["Against 15 barriers of small molecules on Ru, Rh, Ir and NiAl, derived from measurements (three are those of functionals that match molecular beams, one of them RPBE), the mean absolute error was 0.41 eV (46% of the mean size) in rev-vdW-DF2, 0.50 (55%) in r²SCAN+rVV10, 0.35 (39%) in optB88-vdW and 0.16 (18%) in RPBE. On average rev-vdW-DF2 put the 7 from the gas 0.56 eV (77%) too low, the 5 splittings on the surface 0.29 eV (31%) too low and the 3 recombinations 0.28 eV (22%) too high. In rev-vdW-DF2, 29 differences between them of over 0.2 eV (0.87 on average) were 58% off, and 86% had the right sign. So rev-vdW-DF2 missed our pass mark (0.2 eV and 25%, with differences under 50% off and 85% right in sign). RPBE met it. Trends between faces are barely tested. No measured case had a halogen, a precursor or a large ligand, or was on Mo or a silicide.", "That check is of clean faces. Among spectators only two values were checked, water's binding among O on Ru and CO's barrier to burning among O on Rh (with 0.44 of a layer, against the measured 0.5), and the mean absolute error was 0.18 eV (20% of the mean size) in rev-vdW-DF2, 0.33 (37%) in r²SCAN+rVV10, 0.18 (21%) in optB88-vdW and 0.27 (30%) in RPBE. These are too few for a pass.", "A lower arrangement may exist. A fragment that is no step's reactant has seldom had such a start.", "Of 161 random states and tops on covered faces, a search twice as long from another seed found one lower by over 0.1 eV for 29 (18%), by 1.12 eV at most, and only a higher one for 25. It found one for 1 of the 2 that had none.", "In 14 random cases with no spin in the narrower cells, VASP's r²SCAN+rVV10 gave the saddles' heights over their two ends within 0.008 eV of this program's on average (1.0% of their mean size), and 0.04 eV at worst."], "outcome": "The top is a saddle that was converged on DFT's forces, with a negative curvature along its mode. DFT relaxations from its two sides gave the structures before and after it. Those could stop at 0.05 eV/Å, so either may be a shelf and no true minimum.", "top_above_the_reactants_eV": {"covered": {"rev-vdW-DF2": 1.94, "r²SCAN+rVV10": 2.05, "optB88-vdW": 2.02, "RPBE": 2.03, "range": "0.11 eV, 5% of their mean size (0.11 eV without RPBE)"}, "clean": {"rev-vdW-DF2": 1.21, "r²SCAN+rVV10": 1.24, "optB88-vdW": 1.27, "RPBE": 1.36}}, "top_above_the_free_molecule_eV": {"covered": {"rev-vdW-DF2": 0.28, "r²SCAN+rVV10": 0.2, "optB88-vdW": 0.33, "RPBE": 0.96, "range": "0.76 eV, 172% of their mean size (0.13 eV without RPBE)", "signs": "agree"}, "clean": {"rev-vdW-DF2": 0.03, "r²SCAN+rVV10": -0.06, "optB88-vdW": 0.1, "RPBE": 0.72}}, "top_above_the_products_eV": {"covered": {"rev-vdW-DF2": 0.62, "r²SCAN+rVV10": 0.78, "optB88-vdW": 0.59, "RPBE": 0.49, "range": "0.29 eV, 47% of their mean size (0.19 eV without RPBE)"}, "clean": {"rev-vdW-DF2": 1.39, "r²SCAN+rVV10": 1.48, "optB88-vdW": 1.39, "RPBE": 1.38}}, "reaction_energy_eV": {"covered": {"rev-vdW-DF2": 1.33, "r²SCAN+rVV10": 1.27, "optB88-vdW": 1.43, "RPBE": 1.54, "range": "0.27 eV, 19% of their mean size (0.16 eV without RPBE)", "signs": "agree"}, "clean": {"rev-vdW-DF2": -0.18, "r²SCAN+rVV10": -0.24, "optB88-vdW": -0.12, "RPBE": -0.01}}, "rise_of_the_top_from_the_clean_face_eV": {"rev-vdW-DF2": 0.26, "r²SCAN+rVV10": 0.27, "optB88-vdW": 0.23, "RPBE": 0.24, "range": "0.04 eV, 16% of their mean size (0.04 eV without RPBE)", "signs": "agree"}, "rates": {"about": "By transition-state theory, at kT/h over the highest in free energy of the top and the two sides, with no tunnelling, diffusion or count of equivalent paths. Where two fragments meet, a constant is per site, and is to be multiplied by both coverages. The adsorbate's atoms vibrate harmonically on a rigid slab, with imaginary modes and those under 50 cm⁻¹ raised to that, which understates the entropy of what is loosely bound. They leave out the layer's own vibrations and the entropy of its arrangements.", "°C": [200, 300, 400], "forward": {"rev-vdW-DF2_zero_point_change_to_the_top_eV": -0.28, "rev-vdW-DF2_prefactor_over_the_top_at_300_°C_per_s": "9.8e+12", "log10_rate_constant_per_s": {"rev-vdW-DF2": [-4.8, -1.6, 0.6], "r²SCAN+rVV10": [-5.9, -2.5, -0.1], "optB88-vdW": [-5.6, -2.3, 0.1], "RPBE": [-5.8, -2.4, 0.0], "range": [1.1, 0.9, 0.7], "range_without_RPBE": [1.1, 0.9, 0.7]}}, "backward": {"rev-vdW-DF2_zero_point_change_to_the_top_eV": -0.13, "rev-vdW-DF2_prefactor_over_the_top_at_300_°C_per_s": "4.5e+13", "log10_rate_constant_per_s": {"rev-vdW-DF2": [8.3, 9.4, 10.1], "r²SCAN+rVV10": [6.6, 7.9, 8.9], "optB88-vdW": [8.6, 9.6, 10.3], "RPBE": [9.7, 10.5, 11.1], "range": [3.1, 2.6, 2.2], "range_without_RPBE": [2.0, 1.7, 1.4]}}, "from_the_gas": {"about": "Of an ideal gas that is trapped at every collision, and then either leaves or takes this step, on 15 sites a nm². It assumes a free way to where the path begins, which may be a ready hole in the layer, so the real chance may be orders of magnitude lower.", "collisions_per_site_and_s_at_10_Pa": [20000.0, 18000.0, 16000.0], "log10_chance_per_collision_if_the_way_in_is_free": {"rev-vdW-DF2": [-4.5, -4.2, -3.9], "r²SCAN+rVV10": [-3.7, -3.5, -3.3], "optB88-vdW": [-5.1, -4.6, -4.2], "RPBE": [-11.8, -10.2, -9.0], "range": [8.1, 6.7, 5.7], "range_without_RPBE": [1.4, 1.1, 0.9]}}}, "in_rev-vdW-DF2": {"apart": {"NH3*": "N to 1 Ru", "H*": "H to 3 Ru", "NH2*": "N to 2 Ru"}, "along_the_path": {"before": {"eV_against_the_top_on_the_structures_mesh": -1.94, "parting_N1–H4_Å": 1.03, "bonded": "N to 1 Ru"}, "top": {"eV_against_the_top_on_the_structures_mesh": 0.0, "parting_N1–H4_Å": 1.71, "bonded": "N to 1 Ru; H to 2 Ru"}, "after": {"eV_against_the_top_on_the_structures_mesh": -0.18, "parting_N1–H4_Å": 2.21, "bonded": "N to 1 Ru; H to 3 Ru"}}, "at_the_top": {"bonds_to_the_slab_Å": {"N1–Ru(s)": [2.0], "H4–Ru(s)": [1.84, 1.98]}, "own_bonds_Å": {"N1–H2": 1.02, "N1–H3": 1.02}, "bader_charge_e": -0.17, "bader_charges_e": {"N1": -0.99, "H2": 0.41, "H3": 0.4, "H4": 0.02}, "work_function_eV": {"the_layer_alone": 6.48, "with_it": 6.06}, "wavenumbers_cm-1": "838i 184 207 292 338 530 637 732 994 1468 3375 3500", "to_the_nearest_spectators_Å": ["H4–O(l) 2.52", "H3–O(l) 2.55", "H2–O(l) 2.58"], "structure_Å": "N1 0.00 0.00 1.91; H2 0.57 0.65 2.46; H3 -0.52 -0.66 2.49; H4 -1.23 0.89 1.12; Ru(s) 0.03 -0.04 -0.09; Ru(s) -1.32 2.32 -0.02; O(l) 0.11 3.02 1.19; O(l) -2.56 -1.52 1.22; O(l) 2.72 1.55 1.36"}}, "doubts": ["The barrier to getting through the layer from the gas has no estimate here, and may be what limits this step."], "run_times": ["a search for a fragment's layers with the learned potential PET-MAD (82 atoms): 707 s on 16 vCPUs (AMD EPYC).", "anneals by molecular dynamics, and relaxations with a learned potential, and not DFT (76 atoms): 113 s on one shared H100.", "relaxations with a learned potential, and not DFT (76 atoms): 1 s on one shared H100.", "rev-vdW-DF2 relaxation of a slab in our DFT code, 4 runs (76 atoms): 34 to 38 s each on 16 vCPUs (AMD EPYC).", "rev-vdW-DF2 single point on a slab in our DFT code, with a search for lower electronic states, 3 runs (76 to 80 atoms): 17 to 233 s each on 16 vCPUs (AMD EPYC).", "a search for a fragment's poses with the learned potential PET-MAD (68 atoms): 71 s on 16 vCPUs (AMD EPYC).", "a search for a step's saddles with the learned potential PET-MAD, 2 runs (68 to 80 atoms): 354 to 505 s each on 16 vCPUs (AMD EPYC).", "a search for a fragment's poses among spectators with the learned potential PET-MAD (80 atoms): 153 s on 16 vCPUs (AMD EPYC).", "rev-vdW-DF2 search for a saddle and its ends in our DFT code, with the learned potential PET-MAD choosing the steps (80 atoms): 590 s on 16 vCPUs (AMD EPYC).", "r²SCAN+rVV10 single point on a slab in our DFT code, with a search for lower electronic states, 2 runs (76 to 80 atoms): 132 to 137 s each on 16 vCPUs (AMD EPYC).", "optB88-vdW single point on a slab in our DFT code, with a search for lower electronic states, 2 runs (76 to 80 atoms): 44 to 51 s each on 16 vCPUs (AMD EPYC).", "RPBE single point on a slab in our DFT code, with a search for lower electronic states, 2 runs (76 to 80 atoms): 33 to 42 s each on 16 vCPUs (AMD EPYC).", "rev-vdW-DF2 force constants of an adsorbate by finite differences in our DFT code (80 atoms): 243 s on 16 vCPUs (AMD EPYC)."]}